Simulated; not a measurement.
{"formula": "Ca2V2O7", "space_group": "P-1", "property": "pair of antisites", "of": {"defect": "Ca and V on each other's sites", "charge": 0}, "method": {"name": "r²SCAN supercell, relaxed in a fixed cell", "program": "dft", "known_error": "It wasn't checked against measurement; in seven tests a larger cell changed it by up to 0.34 eV, and may change it by more where the two atoms aren't neighbours or leave their sites."}, "notes": ["Only the neutral defect was calculated, though in a crystal with a gap a charged one may cost less.", "An element's sites are numbered in the order in which the structure lists them.", "The remaining notes are on the crystal's structure and ground state.", "In our tests on thirteen oxides of pentavalent V, the gap in r²SCAN was from 13% narrower than the measured one to 30% wider, and more often wider."], "values": {"energy_to_exchange_two_nearby_atoms_eV": null}, "structure": {"cell": {"a": 6.661, "b": 6.942, "c": 7.023, "alpha": 85.83, "beta": 63.81, "gamma": 82.68}, "sites": [["Ca", "2i", 0.236, 0.448, 0.2374], ["Ca", "2i", 0.244, 0.841, 0.8293], ["V", "2i", 0.2246, 0.9492, 0.3447], ["V", "2i", 0.3021, 0.3335, 0.7337], ["O", "2i", 0.0384, 0.9045, 0.63], ["O", "2i", 0.1402, 0.1809, 0.9214], ["O", "2i", 0.1555, 0.4465, 0.6036], ["O", "2i", 0.2547, 0.7861, 0.1711], ["O", "2i", 0.3643, 0.5061, 0.8603], ["O", "2i", 0.3886, 0.1294, 0.2379], ["O", "2i", 0.4524, 0.8, 0.4364]], "relaxed_in": "r²SCAN", "starting_structure": "a calculated one from the Materials Project"}, "ground_state": {"method": "r²SCAN", "program": "dft", "energy_above_hull_meV_per_atom": 0, "magnetic_order": "none"}, "notes_on_the_results": {"notes": ["Its energy isn't settled. Of the 31 atoms over 5.1 Å away, it moves 1 by more than the 0.5 Å that is allowed. The largest such move is Ca's 0.64 Å, so the supercell may be too small for it, or the crystal unstable. In a supercell of 88 atoms that repeats every 10.2 Å, the calculation gave 4.07 eV for the exchange of Ca1–V1 (3.60 Å). A lone swap's energy in this crystal may be very different, so nothing here counts as a value. A learned potential (PET-OMat) finds the crystal itself ready to distort, which may be its own error, so DFT started from the undistorted crystal. Other minima weren't looked for, and one may be lower."]}, "run_times": {"this_property": ["The learned potential PET-OMat, relaxations of a supercell with an antisite pair (88 atoms, 14 defect positions): 2.5 min on 16 vCPUs (Intel Xeon).", "r²SCAN relaxation in a fixed cell, 15 runs (88 atoms, 8 k-points): from 5.0 min (10 steps) to 49 min (32 steps) on 16 vCPUs, summing to 6.9 h.", "r²SCAN single point, 30 runs: from 21 s (22 atoms, 72 k-points) to 6.5 min (88 atoms, 8 k-points, spin-polarised) on 16 vCPUs, summing to 1.7 h.", "r²SCAN single point (22 atoms, 32 k-points): 9 s on 4 vCPUs (AMD EPYC).", "Together these used 140 vCPU-hours.", "Its runs, timed or not, include those on the perfect crystal."]}}